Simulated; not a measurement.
{"formula": "RbIn2NpI6", "space_group": "R3", "property": "orbital make-up of the electronic states", "method": {"name": "r²SCAN+U (U = 1 eV on Np), with Löwdin's projections of the states", "program": "dft", "known_error": "We haven't tested it with a U on an f shell, and without a U another choice of orbitals often changes a share by 10 to 60% of itself, and typically moves a centre by 0.1 eV, or by 0.3 for an early metal's d and 0.7 for a metal's p."}, "notes": ["The DFT code projects the states on free atoms' orbitals, made orthogonal by Löwdin's method, and our own script averages over energy, so counts and shares are approximate.", "A shell's centre is the mean energy of the middle 80% of its filled states, over all its element's atoms, and its marks are the means around their 10% and 90% points. Its count includes its share of the bonds, so a formally empty shell has one too.", "Energies are from the valence-band top, and states are counted down to −12 eV, or −17 for Rb 4p, In 5s, In 5p, Np 6d and I 5p. A shell may have gaps between its marks, so its centre is a mean and needn't be a level. Weight in a distant band can pull a mark far out, and the centre too.", "The U lowers the filled states of the shell that it acts on and raises the empty ones, so these figures depend on its size.", "In reality the 5f states of Np are much changed by spin–orbit coupling and by correlation, which are left out, so their figures are only a rough guide.", "The shares of the highest filled and the lowest empty state are means over any states that are degenerate with them. Those within 0.3 eV can differ, since a flatter band nearby can outweigh that state.", "The rest of the states lies in shells that aren't named, such as most elements' outer s, or in no orbital, as between the atoms. Most metals' empty p shells aren't projected on, so their neighbours' counts and shares take in part of that weight.", "The d shell of Np is wide enough to take in part of the neighbours' states, so its weight in the filled states can be too high.", "These states are calculated without spin–orbit coupling, which would split I 5p, In 5p and Rb 4p.", "The remaining notes are on the crystal's structure and ground state.", "The ground state's moments on neptunium are the spins alone, without the orbital moments that spin–orbit coupling brings. The real moments on neptunium, and their order, may be quite different, or they may vanish.", "r²SCAN+U can choose the wrong magnetic order, or give one to a crystal that really has none."], "caution": "The crystal's structure or ground state is in some doubt; see the notes after the results.", "structure": {"cell": {"a": 8.697, "c": 22.746}, "sites": [["Rb", "3a", 0, 0, 0], ["In", "3a", 0, 0, 0.1959], ["In", "3a", 0, 0, 0.709], ["Np", "3a", 0, 0, 0.5139], ["I", "9b", 0.0512, 0.3508, 0.1054], ["I", "9b", 0.0666, 0.6927, 0.2695]], "relaxed_in": "r²SCAN+U (U = 1 eV on Np)", "starting_structure": "a calculated one from the Alexandria database"}, "values": {"filled_shells": {"Rb 4p": {"electrons_per_atom": 6.0, "centre_eV": -11.01, "lower_mark_eV": -11.1, "upper_mark_eV": -11.0}, "In 5s": {"electrons_per_atom": 2.0, "centre_eV": -2.92, "lower_mark_eV": -4.6, "upper_mark_eV": -0.4}, "In 5p": {"electrons_per_atom": 0.9, "centre_eV": null, "lower_mark_eV": null, "upper_mark_eV": -1.5}, "Np 6d": {"electrons_per_atom": 1.8, "centre_eV": null, "lower_mark_eV": null, "upper_mark_eV": -1.5}, "Np 5f": {"electrons_per_atom": 4.2, "centre_eV": -1.01, "lower_mark_eV": -2.0, "upper_mark_eV": -0.6}, "I 5p": {"electrons_per_atom": 5.3, "centre_eV": -2.15, "lower_mark_eV": -3.3, "upper_mark_eV": -1.2}}, "shares_within_0.3_eV_of_the_valence_band_top_percent": {"I 5p": 50, "In 5s": 36, "Np 5f": 7, "Np 6d": 4, "In 5p": 2, "the rest": 1}, "shares_within_0.3_eV_of_the_conduction_band_bottom_percent": {"Np 5f": 95, "I 5p": 2, "In 5p": 1, "the rest": 1}, "shares_of_the_highest_filled_state_percent": {"I 5p": 50, "In 5s": 36, "Np 5f": 7, "Np 6d": 5, "In 5p": 1, "the rest": 1}, "shares_of_the_lowest_empty_state_percent": {"Np 5f": 93, "In 5p": 2, "I 5p": 2, "Np 6d": 1, "the rest": 2}, "other_spins_edge_below_the_valence_band_top_eV": 0.09, "other_spins_edge_above_the_conduction_band_bottom_eV": 0.74, "top_and_bottom_have_opposite_spins": false}, "ground_state": {"method": "r²SCAN+U", "program": "dft", "energy_above_hull_meV_per_atom": 39, "magnetic_order": "ferromagnetic", "kind_of_order_is_decided_in_this_method": false}, "notes_on_the_results": {"notes": ["Part of In 5p lies far down, among the s bands, which pull its lower mark down to −12.3 eV, and can pull its centre too, which comes out at −3.65 eV, so neither is given as a value.", "Part of Np 6d lies far down, among the s bands, which pull its lower mark down to −12.2 eV, and can pull its centre too, which comes out at −3.59 eV, so neither is given as a value.", "The highest energy at which Rb 4p holds most of the states is −10.98 eV, and the next band begins 6.20 eV above that.", "The remaining notes are on the crystal's structure and ground state.", "The magnetic order is undecided, since the lowest states are too close to rank with confidence. The spins lie 8.7 Å or more apart and hardly couple, so they would be paramagnetic at all but the lowest temperatures.", "The electrons with a U may settle in several states, and this is the lowest that a search found in this cell."]}, "run_times": {"this_property": ["r²SCAN+U single point with density of states (10 atoms, 4×4×4 k-mesh, 8×8×8 k-mesh for the density of states, spin-polarised): 3.2 min on 16 vCPUs (Intel Xeon)."]}}